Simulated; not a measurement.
{"formula": "Na3DyCl6", "space_group": "P2_1/c", "property": "effective masses", "method": {"name": "r²SCAN+rVV10 without spin–orbit coupling or phonons, as the bare bands' conductivity masses, averaged over each edge's carriers at 300 K", "program": "Our DFT code and BoltzTraP2 26.3.1"}, "notes": ["A carrier's mass is the harmonic mean over directions.", "The distance to the next band is the least at one k-point, among the states within 0.1 eV of the edge.", "Real 4f levels, which are left out, can lie within the gap, and then take the place of a band edge.", "The remaining notes are on the crystal's structure and ground state.", "Dy is calculated as trivalent, with its 4f electrons held in the core, so their moment and levels are left out. Its PAW file is pslibrary's, regenerated with an added f projector that was set by agreement with VASP.", "The gap in r²SCAN+rVV10 is usually too narrow, but the 4f levels that are left out, above all Pr's and Tb's, can really lie inside a wide gap, and make the real one narrower still."], "caution": "Some of these results are doubtful; see the notes after them.", "structure": {"cell": {"a": 6.7, "b": 7.226, "c": 11.932, "beta": 122.89}, "sites": [["Na", "2a", 0, 0, 0], ["Na", "4e", 0.2077, 0.0882, 0.7418], ["Dy", "2d", 0.5, 0, 0.5], ["Cl", "4e", 0.1114, 0.1802, 0.4313], ["Cl", "4e", 0.2518, 0.6917, 0.4205], ["Cl", "4e", 0.4052, 0.0625, 0.2576]], "relaxed_in": "r²SCAN+rVV10", "starting_structure": "a measured one from the Crystallography Open Database"}, "values": {"electron_mass_mₑ": 6.9, "electron_masses_by_direction_mₑ": {"at 18° from a": 4.3, "at 18° from the normal to the ab plane": 9.0, "along b": 11}, "electron_density_of_states_mass_mₑ": 13, "effective_density_of_conduction_states_at_300_K_per_cm3": 1.2e+21, "conduction_bottom_at": "Γ", "distance_to_the_next_conduction_band_eV": 0.0, "hole_mass_mₑ": 3.7, "hole_masses_by_direction_mₑ": {"at 4° from the normal to the ab plane": 1.7, "at 4° from a": 7.7, "along b": 9.7}, "hole_density_of_states_mass_mₑ": 4.4, "effective_density_of_valence_states_at_300_K_per_cm3": 2.3e+20, "valence_top_at": "Γ", "distance_to_the_next_valence_band_eV": 0.0}, "ground_state": {"method": "r²SCAN+rVV10", "program": "our DFT code", "energy_above_hull_meV_per_atom": 7, "magnetic_order_without_4f_moments": "none"}, "notes_on_the_results": {"on_the_method": {"known_error": "We have no test on bands as narrow as its electrons' and holes', whose masses depend strongly on the functional, and whose real carriers often hop as small polarons."}}, "run_times": {"this_property": ["Our DFT code, r²SCAN+rVV10 single point with band energies, 5 runs (20 atoms, 24 k-points): from 15 s (bands at 35 k-points) to 46 s (bands at 320 k-points) on 16 vCPUs (AMD EPYC), summing to 2.2 min.", "Our DFT code, r²SCAN+rVV10 single point with band energies (20 atoms, 24 k-points, bands at 5 k-points): 21 s on 4 vCPUs (AMD EPYC).", "BoltzTraP2, band interpolation and Boltzmann transport (20 atoms, 19 bands, 490 irreducible k-points): 17 s on 4 vCPUs (Intel Xeon).", "Together these used 38 vCPU-minutes."]}}